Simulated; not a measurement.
{"formula": "CsNpCl6", "space_group": "R-3m", "property": "band gap", "method": {"name": "HSE06, without phonons or spin–orbit coupling", "program": "dft", "known_error": "We have no test on such magnets, and in our tests on four magnetic dioxides of actinides HSE06 missed the measured gap by 0.3 eV on average."}, "notes": ["Whether the gap is direct is judged in the zone of the magnetic cell, which is twice as large as the crystal's primitive cell and folds its bands.", "Spin–orbit coupling, which is left out, splits a partly filled f shell, and may change this gap markedly.", "The remaining notes are on the crystal's structure and ground state.", "A partly filled 5f shell has several states in r²SCAN, and a calculation can end in one that is up to 0.1 eV per atom above the lowest, with another gap and another ranking of the magnetic orders.", "The ground state's moments on neptunium are the spins alone, without the orbital moments that spin–orbit coupling brings. The real moments on neptunium, and their order, may be quite different, or they may vanish.", "r²SCAN puts the filled 5f levels of neptunium too high and the empty ones too low, so the real gap may be much wider than r²SCAN's, as it was by 1.5 to 2 eV in our tests of three dioxides.", "r²SCAN+rVV10 can choose the wrong magnetic order, or give one to a crystal that really has none."], "structure": {"cell": {"a": 6.959, "c": 19.218}, "sites": [["Cs", "3a", 0, 0, 0], ["Np", "3b", 0, 0, 0.5], ["Cl", "18h", 0.1685, 0.8315, 0.4231]], "relaxed_in": "r²SCAN+rVV10", "starting_structure": "a calculated one from the Alexandria database"}, "values": {"band_gap_eV": 2.67, "gap_type": "indirect", "least_direct_gap_eV": 2.76, "band_gap_with_spin_orbit_eV": null}, "ground_state": {"method": "r²SCAN+rVV10", "program": "dft", "energy_above_hull_meV_per_atom": 36, "band_gap_eV": 1.07, "band_gap_with_spin_orbit_eV": 0.88, "magnetic_order": "antiferromagnetic"}, "notes_on_the_results": {"notes": ["HSE06 with spin–orbit coupling isn't set up here for magnets. The change that the coupling makes in r²SCAN+rVV10 would leave a gap of 2.49 eV, but what it does to this partly filled shell there needn't hold in HSE06.", "The remaining notes are on the crystal's structure and ground state.", "Another structure of this formula, one from Alexandria in space group R-3m too but with its atoms arranged differently, lies 28 meV per atom below the crystal."]}, "run_times": {"this_property": ["HSE06 single point with band energies (16 atoms, 18 k-points, bands at 7 k-points, spin-polarised): 6.8 min on 16 vCPUs (AMD EPYC).", "HSE06 single point with band energies (16 atoms, 18 k-points, bands at 7 k-points, spin-polarised): 6.8 min on 32 vCPUs (Intel Xeon).", "PBEsol+U single point, 2 runs (16 atoms, 8 k-points, spin-polarised): 34 to 71 s each on 4 vCPUs (Intel Xeon).", "PBEsol+U search for the lowest filling of the orbitals (16 atoms, 8 k-points, spin-polarised, light settings): 2.2 min on 4 vCPUs (Intel Xeon).", "Together these used 5.7 vCPU-hours."]}}